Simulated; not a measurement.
{"formula": "CoNi2Zn8", "space_group": "Immm", "property": "magnetic ground state among collinear orders", "method": {"name": "r²SCAN", "program": "our DFT code", "known_error": "On metals of V to Ni other than oxides and halides in our tests, it told rightly whether a magnet has a net moment or is an antiferromagnet in 82 of 96, made strong magnets' net moments 14% too large on average, and gave moments to 13 of 22 that have no magnetic order. Its competing phases and elements may have used any of our builds. Put on one zero, their energies agreed within 0.13 meV per atom in nine of ten, but about one magnetic run in fifty ended in another state."}, "notes": ["The moments are spins alone, and a site's is that within a sphere whose radius is about 0.4 of its atom's shortest bond.", "r²SCAN puts the magnetic metals Cr, Fe and Co too low in energy beside many of their compounds, so one that has been made can seem unstable, most of all where that element is among its competing phases.", "Plain r²SCAN's moments in the antiferromagnetic metals that we tested were about right where the measured ones are large, but 1 to 2 μB too high where those are about 2 μB or less. Plain r²SCAN also gives moments, small or large, to many metals that have no magnetic order."], "caution": "Some of these results are doubtful; see the notes after them.", "values": {"magnetic_order": "antiferromagnetic", "kind_of_order_is_decided_in_this_method": true, "net_moment_μB_per_formula_unit": 0.0, "site_moments_μB": {"Co": [1.38, -1.38], "Ni": [0.04, -0.04]}, "list_of_orders": [{"order": "the ground state's order (spins opposed in none of the Co–Co pairs at 3.95 Å, all at 6.48 Å and half at 6.72 Å)", "energy_meV_per_magnetic_atom": -3.1}, {"order": "parallel spins", "energy_meV_per_magnetic_atom": 0}, {"order": "spins opposed in none of the Co–Co pairs at 3.95 Å, none at 6.48 Å and all at 6.72 Å", "energy_meV_per_magnetic_atom": 0.3}, {"order": "spins opposed in half of the Co–Co pairs at 3.95 Å, none at 6.48 Å and 1/4 at 6.72 Å", "energy_meV_per_magnetic_atom": 12.9}, {"order": "spins opposed in all of the Co–Co pairs at 3.95 Å, none at 6.48 Å and half at 6.72 Å", "energy_meV_per_magnetic_atom": 26}]}, "structure": {"cell": {"a": 3.953, "b": 6.491, "c": 11.065}, "sites": [["Co", "2a", 0, 0, 0], ["Ni", "4i", 0, 0, 0.2936], ["Zn", "4h", 0, 0.1915, 0.5], ["Zn", "4j", 0.5, 0, 0.1494], ["Zn", "8l", 0, 0.292, 0.1483]], "relaxed_in": "r²SCAN", "starting_structure": "a calculated one from the Alexandria database"}, "ground_state": {"method": "r²SCAN", "program": "our DFT code", "energy_above_hull_meV_per_atom": 58}, "repeats": [{"of": "relaxation and ground state", "report": ["VASP relaxed CoNi₂Zn₈ again in r²SCAN, from our DFT code's structure but with its own starting spins, with VASP's own PAW files and energies of the elements. Our DFT code's values are in brackets.", "It has space group Immm, with a = 3.961 Å (3.953 Å), b = 6.477 Å (6.491 Å), c = 11.080 Å (11.065 Å), and no atom shifted by more than 0.006 Å within the cell.", "Formation energy: −0.111 eV per atom (−0.114).", "Volume: 12.92 Å³ per atom (12.91).", "Gap: 0.00 eV (0.00).", "Net moment: 1.34 μB per formula unit (0.00).", "Largest site moment: 1.40 μB (1.38).", "Magnetism: undecided, since the lowest states are too close to rank with confidence. One has opposed spins and no net moment, and the results here are for another, which is ferromagnetic, with a net moment of 1.34 μB per formula unit (μ₀M = 0.110 T). The moments within atomic spheres, whose radii are about 0.4 of each atom's shortest bond and so grow with it, are Co 1.40, Ni 0.05 μB.", "No state is clearly lower than this one, of those found from seven collinear starts. On the structure relaxed from parallel spins, rougher runs with fewer k-points give the states these energies in meV per Co, by the share of Co–Co pairs that are opposed: parallel, 0; none at 3.95 Å, none at 6.49 Å and all at 6.72 Å, +0.2; half at 3.95 Å, none at 6.49 Å and 1/4 at 6.72 Å, +2.2; none at 3.95 Å, all at 6.49 Å and half at 6.72 Å, +5.2; all at 3.95 Å, none at 6.49 Å and half at 6.72 Å, +18.4. With each relaxed and with the full k-points, the best other state (half at 3.95 Å, none at 6.49 Å and 1/4 at 6.72 Å) lies 1.1 meV per Co lower. That is within these runs' error, and here parallel spins are shown. The list leaves out further states, from +26 up."], "run_times": {"this_calculation": ["VASP, r²SCAN single point, 3 runs (11 atoms, light settings): from 5.6 min (192 k-points) to 18 min (192 k-points, spin-polarised) on 4 vCPUs (AMD EPYC), summing to 31 min.", "VASP, r²SCAN single point, 11 runs (spin-polarised): from 5.9 min (11 atoms, 240 k-points, light settings) to 1.9 h (11 atoms, 480 k-points) on 16 vCPUs, summing to 8.2 h.", "VASP, r²SCAN single point, 2 runs (44 atoms, spin-polarised): 3.1 h (120 k-points) and 5.7 h (100 k-points) on 32 vCPUs (AMD EPYC).", "The learned potential PET-OMat, finite-difference Hessian to precondition DFT's relaxation, 5 runs: from 7 s (11 atoms) to 14 s (44 atoms) on 4 vCPUs, summing to 54 s.", "VASP, r²SCAN relaxation (11 atoms, 135 k-points, spin-polarised, 3 steps): 50 min on 16 vCPUs (AMD EPYC).", "VASP, r²SCAN relaxation, 5 runs (spin-polarised): from 40 min (22 atoms, 240 k-points, 2 steps) to 4.8 h (44 atoms, 36 k-points, 4 steps) on 32 vCPUs, summing to 11 h.", "VASP, r²SCAN single point with band energies (11 atoms, 480 k-points, bands at 153 k-points, spin-polarised): 88 min on 16 vCPUs (AMD EPYC).", "Together these used 809 vCPU-hours."]}}], "notes_on_the_results": {"notes": ["By their coarse meshes of k-points, the list's energies can be several meV off.", "Spins are parallel out to 3.95 Å, and opposed in all of the Co–Co pairs at 6.49 Å and in half at 6.71 Å. The spins form alternating (011) layers, 5.6 Å apart.", "This is the lowest state found from seven collinear starts. The list's distances and energies, per Co, are from rougher runs with fewer k-points, on the structure relaxed from parallel spins. With the two compared states relaxed and with the full k-points, this state lies 5.4 meV per Co below parallel spins. The list leaves out further states, from +36 up."]}}